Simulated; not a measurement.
{"formula": "CuAuO2", "space_group": "C2/m", "property": "Mössbauer parameters", "of": {"nucleus": "197Au"}, "method": {"name": "r²SCAN", "program": "dft", "known_error": "Those of linear gold(I) were 11 to 38% too small, and those of square-planar gold(III) up to 1.9 mm/s off, most of all where the measured one is near zero. These runs use the DFT code's usual PAW data, as the ground state did."}, "notes": ["The hyperfine field rests on the calculated magnetic order, leaves out its orbital and dipolar parts, which can be as large, and isn't given as a value. It has hardly been tested at this nucleus, and may be several times off.", "Spin–orbit coupling is left out, which can move the gradients at and beside Au. In our tests it moved some heavy elements' by next to nothing, and Bi's in Bi₂Se₃ by over half.", "The gradients are those of the magnetic state, whose order, uneven filling of the orbitals or slight distortion can give a site a gradient or an asymmetry that the structure's symmetry forbids.", "The remaining notes are on the crystal's structure and ground state.", "r²SCAN binds monovalent Cu in oxides too weakly against divalent Cu and the metal, by about 0.1 eV for each Cu atom in our test against measurement. So it makes Cu₂O unstable against CuO and Cu, though the real one is stable.", "Without a U, r²SCAN can turn an insulating oxide or halide with moments into a metal.", "r²SCAN can give a metal moments that are too large, or that the real one lacks, and can choose the wrong order."], "caution": "The crystal's structure or ground state is in some doubt; see the notes after the results.", "values": {"sites": {"Au": {"isomer_shift_mm_per_s": null, "quadrupole_splitting_mm_per_s": -2.97, "Vzz_1e21_V_per_m2": -27.5, "asymmetry": 0.35, "Vzz_axis": "towards a neighbouring O", "contact_hyperfine_field_T": null}}}, "structure": {"cell": {"a": 6.045, "b": 2.787, "c": 6.08, "beta": 97.59}, "sites": [["Cu", "2a", 0, 0, 0], ["Au", "2d", 0, 0.5, 0.5], ["O", "4i", 0.4102, 0, 0.1716]], "relaxed_in": "r²SCAN", "starting_structure": "a calculated one from the Materials Project"}, "ground_state": {"method": "r²SCAN", "program": "dft", "energy_above_hull_meV_per_atom": 24, "magnetic_order": "ferromagnetic", "kind_of_order_is_decided_in_this_method": false}, "notes_on_the_results": {"notes": ["The parameters are for atoms at rest. Velocities are for the γ ray of 77.3 keV. The splitting has the sign of eQVzz, for the ground level's tabulated quadrupole moment Q of +547 mb (Stone, IAEA, INDC(NDS)-0833, 2021).", "At Au the isomer shift comes out as +1.44 mm/s.", "At Au the calculation gives a contact hyperfine field of −8.7 T, counted as positive along the crystal's net spin moment.", "By Löwdin's projections in the DFT code, Au's d orbitals hold 9.39 electrons, and dxy + dx²−y² − (dxz + dyz)/2 − dz² is +0.45, with z along the axis of Vzz. These counts move charge from anions to cations, so they compare only between sites with like neighbours, and to about 0.03 electron. A positive imbalance makes Vzz more positive, but uneven p orbitals, which aren't counted, often outweigh it.", "The isomer shift is against a source in Pt, from the density at the nucleus by a straight line that is fitted to the measured shifts of 12 sites. It misses those by nearly a fifth of their range, so the shift isn't given as a value.", "The remaining notes are on the crystal's structure and ground state.", "The crystal lies 24 meV per atom above another structure of this formula, one built by analogy with a form of AgCuO₂, in space group P6_3/mmc.", "The magnetic order is undecided, since the lowest states are too close to rank with confidence."]}, "run_times": {"this_property": ["r²SCAN single point with electric field gradients (4 atoms, 20,480 k-points, spin-polarised): 80 s on 16 vCPUs (AMD EPYC).", "r²SCAN single point with electric field gradients on a coarser k-mesh as a check (4 atoms, 8,232 k-points, spin-polarised): 2.3 min on 16 vCPUs (Intel Xeon).", "r²SCAN single point (4 atoms, 4,608 k-points, spin-polarised): 65 s on 16 vCPUs (AMD EPYC).", "Together these used 75 vCPU-minutes."]}}